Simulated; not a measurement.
{"formula": "CrRu4Al3", "space_group": "I4/mmm", "property": "relaxed structure and formation energy", "method": {"name": "r²SCAN", "program": "dft", "known_error": "On alloys and other crystals with few anions or none in our tests, it missed measured formation enthalpies by 0.05 eV per atom and volumes by 1.5% on average. Its competing phases and elements may have used one too. Put on one zero, their energies agreed within 0.13 meV per atom in nine of ten, but about one magnetic run in fifty ended in another state."}, "notes": ["A learned potential took the relaxation's first steps, and DFT finished it. No distortion of lower symmetry was looked for, except any that an order of spins or orbitals brings, so the crystal may be unstable against one.", "The hull is built from a list of measured and predicted phases of these elements, in the same method. Most of those were relaxed by a learned potential and then loosely by DFT, which in a few left the potential's cell as it was.", "In our tests the cohesive energies of 22 transition metals missed by 0.4 eV per atom on average, and a compound carries its elements' errors in proportion.", "The states at the Fermi level are averaged over about 0.1 eV.", "A label such as Al1 counts that element's sites, in the structure's order.", "The formation energy is relative to antiferromagnetic bcc Cr, hcp Ru and fcc Al.", "Our list of phases has no other structure of this formula, so none was compared.", "r²SCAN puts the magnetic metals Cr, Fe and Co too low in energy beside many of their compounds, so one that has been made can seem unstable, most of all where that element is among its competing phases. In our tests, the formation energies of CoSb, Co₂P, Zr₂Co, HfCo₂, FeGe, FeSi and Cr₃Si lay about 0.1 to 0.2 eV per atom above measured ones, but those of Pt's alloys with Cr or Fe (CrPt₃, FePt, FePt₃ and Fe₃Pt) lay about as far below."], "structure": {"cell": {"a": 4.191, "c": 11.921}, "sites": [["Cr", "2a", 0, 0, 0], ["Ru", "8g", 0, 0.5, 0.1226], ["Al", "2b", 0, 0, 0.5], ["Al", "4e", 0, 0, 0.2513]], "relaxed_in": "r²SCAN", "before_relaxation": {"source": "a guess, made by putting other elements into another crystal's structure, and relaxing or resizing it with learned potentials", "space_group": "I4/mmm", "cell": {"a": 4.208, "c": 11.903}, "sites": [["Cr", "2a", 0, 0, 0], ["Ru", "8g", 0, 0.5, 0.1243], ["Al", "2b", 0, 0, 0.5], ["Al", "4e", 0, 0, 0.2516]]}}, "values": {"formation_energy_eV_per_atom": -0.541, "energy_above_hull_meV_per_atom": 9, "cohesive_energy_eV_per_atom": 5.47, "band_gap_eV": 0.0, "states_at_fermi_level_per_eV_per_atom": 0.45, "unenhanced_sommerfeld_coefficient_mJ_per_K2_per_mol_of_atoms": 1.07, "density_g_per_cm3": 8.52, "volume_Å3_per_atom": 13.09, "magnetic_order": "none", "list_of_orders": [{"order": "no moments", "energy_meV_per_magnetic_atom": -1.9}, {"order": "parallel spins (1.7 μB on Cr)", "energy_meV_per_magnetic_atom": 0}, {"order": "spins opposed in none of the Cr–Cr pairs at 4.20 Å and all at 6.68 Å (1.4 μB on Cr)", "energy_meV_per_magnetic_atom": 11.3}, {"order": "spins opposed in 1/4 of the Cr–Cr pairs at 4.20 Å and 1/4 at 6.68 Å (1.5 μB on Cr)", "energy_meV_per_magnetic_atom": 14.5}, {"order": "spins opposed in all of the Cr–Cr pairs at 4.20 Å and half at 6.68 Å (1.8 μB on Cr)", "energy_meV_per_magnetic_atom": 18.3}], "dimensions_of_bonding": 3, "is_polar": false, "nearest_neighbours_Å": {"Cr–Ru": 2.55, "Ru–Al": 2.55}, "neighbours": {"Cr": "8 Ru at 2.55 Å and 6 Al (4 at 2.96 and 2 at 3.00 Å)", "Ru": "2 Cr at 2.55 Å, 6 Al (2 at 2.55, 2 at 2.58 and 2 at 2.60 Å) and 6 Ru (1 at 2.92, 4 at 2.96 and 1 at 3.04 Å)", "Al1": "8 Ru at 2.55 Å, 4 Cr at 2.96 Å and 2 Al at 2.97 Å", "Al2": "8 Ru (4 at 2.58 and 4 at 2.60 Å), 5 Al (4 at 2.96 and 1 at 2.97 Å) and 1 Cr at 3.00 Å"}, "lowest_mixture_of_other_formulas": [{"formula": "CrRu3Al2", "space_group": "Cmmm", "share_of_atoms": 0.75, "formation_energy_eV_per_atom": -0.496, "structure_is_by_analogy": true}, {"formula": "RuAl", "space_group": "Pm-3m", "share_of_atoms": 0.25, "formation_energy_eV_per_atom": -0.712, "structure_is_from": "the Materials Project"}], "energy_above_that_mixture_meV_per_atom": 9}, "notes_on_the_results": {"notes": ["The relaxed crystal is itself among the listed phases, one built by analogy with a form of VRu₄Al₃.", "This is the lowest state found from ten collinear starts. The list's distances and energies, per Cr, are from rougher runs with fewer k-points, on the structure relaxed from parallel spins. With the two compared states relaxed and with the full k-points, this state lies 31 meV per Cr below parallel spins. The list leaves out further states, from +19.8 up."]}, "run_times": {"relaxation_and_ground_state": ["The learned potential PET-OMat, first guess at the structure, which DFT may not use (8 atoms): 11 s on 4 vCPUs (Intel Xeon).", "r²SCAN single point, 10 runs: from 8 s (8 atoms, 400 k-points, light settings) to 26 s (8 atoms, 864 k-points, spin-polarised) on 4 vCPUs (AMD EPYC), summing to 2.7 min.", "r²SCAN single point, 5 runs (spin-polarised, light settings): from 10 s (16 atoms, 200 k-points) to 65 s (32 atoms, 144 k-points) on 16 vCPUs (AMD EPYC), summing to 2.0 min.", "r²SCAN relaxation, 4 runs: from 8 s (8 atoms, 864 k-points, 4 steps) to 26 s (16 atoms, 144 k-points, spin-polarised, 7 steps) on 16 vCPUs (AMD EPYC), summing to 64 s.", "r²SCAN relaxation (8 atoms, 400 k-points, 5 steps): 10 s on 4 vCPUs (AMD EPYC).", "r²SCAN single point, 3 runs (8 atoms, spin-polarised, light settings): from 31 s (392 k-points) to 41 s (576 k-points) on 4 vCPUs (AMD EPYC), summing to 1.8 min.", "r²SCAN single point with band energies (8 atoms, 400 k-points, bands at 184 k-points): 16 s on 4 vCPUs (AMD EPYC).", "Together these used 70 vCPU-minutes."]}}